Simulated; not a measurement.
{"formula": "TaCoPd", "space_group": "Cmcm", "property": "electric field gradients and quadrupole couplings", "method": {"name": "r²SCAN", "program": "our DFT code", "known_error": "In our tests on 74 crystals, none a known magnet or with a U, 83 quadrupole couplings lay typically 10% from the measured ones, but small ones can be far off, and in four salts with nearly degenerate d orbitals Fe's Mössbauer splittings were mostly 1.6 to 3 times too large."}, "notes": ["The gradients are for atoms at rest. Vzz is the tensor's principal value of largest size. A coupling is the size of eQVzz/h, for the isotope's tabulated quadrupole moment Q (Stone, IAEA, INDC(NDS)-0833, 2021).", "Spin–orbit coupling is left out, which can move the gradients at and beside Ta. In our tests it moved some heavy elements' by next to nothing, and Bi's in Bi₂Se₃ by over half.", "The gradient at Pd is what is left of large parts that cancel. In our repeats of gradients over 0.3 × 10²¹ V/m² that passed our other checks, our DFT code's and VASP's sizes differed by over a quarter at 3 of 36 sites of Pd and 12 of 55 of Pt.", "The gradients are those of the magnetic state, whose order, uneven filling of the orbitals or slight distortion can give a site a gradient or an asymmetry that the structure's symmetry forbids. Where it makes a site's atoms differ, the largest is given. An NQR line leaves out the hyperfine field of that order, which would split it.", "The remaining notes are on the crystal's structure and ground state.", "r²SCAN puts the magnetic metals Cr, Fe and Co too low in energy beside many of their compounds, so one that has been made can seem unstable, most of all where that element is among its competing phases.", "r²SCAN can give a metal moments that are too large, or that the real one lacks, and can choose the wrong order."], "caution": "Some of these results are doubtful; see the notes after them.", "structure": {"cell": {"a": 3.082, "b": 13.057, "c": 4.269}, "sites": [["Ta", "4c", 0, 0.0939, 0.25], ["Co", "4c", 0, 0.4393, 0.25], ["Pd", "4c", 0, 0.7707, 0.25]], "relaxed_in": "r²SCAN", "starting_structure": "a calculated one from the Alexandria database"}, "values": {"sites": {"Ta": {"Vzz_1e21_V_per_m2": -3.12, "asymmetry": 0.16, "isotope": "181Ta", "quadrupole_coupling_size_MHz": 239, "highest_NQR_line_MHz": 51.1}, "Co": {"Vzz_1e21_V_per_m2": 3.95, "asymmetry": 0.97, "Vzz_axis": "along a", "isotope": "59Co", "quadrupole_coupling_size_MHz": 40.1, "highest_NQR_line_MHz": 7.74}, "Pd": {"Vzz_1e21_V_per_m2": 6.62, "asymmetry": 0.38, "isotope": "105Pd", "quadrupole_coupling_size_MHz": 106, "highest_NQR_line_MHz": 30.9}}}, "ground_state": {"method": "r²SCAN", "program": "our DFT code", "energy_above_hull_meV_per_atom": 14, "magnetic_order": "antiferromagnetic"}, "notes_on_the_results": {"notes": ["By Löwdin's projections, Co's d orbitals hold 7.77 electrons, and dxy + dx²−y² − (dxz + dyz)/2 − dz² is +0.08, with z along the axis of Vzz. These counts move charge from anions to cations, so they compare only between sites with like neighbours, and to about 0.03 electron. A positive imbalance makes Vzz more positive, but uneven p orbitals, which aren't counted, often outweigh it.", "At Ta and Pd, a coarser mesh of k-points may change the gradient by up to a quarter, or by 0.04 × 10²¹ V/m² where it is small.", "Where the asymmetry is near 1, Vzz's sign and axis say little."]}, "run_times": {"this_property": ["Our DFT code, r²SCAN single point with electric field gradients, 2 runs (6 atoms, spin-polarised): 87 s (2,304 k-points) and 3.2 min (4,800 k-points) on 16 vCPUs (AMD EPYC).", "Our DFT code, r²SCAN single point (6 atoms, 1,120 k-points, spin-polarised): 57 s on 16 vCPUs (AMD EPYC).", "Together these used 89 vCPU-minutes."]}}